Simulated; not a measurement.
{"formula": "TaMo5", "space_group": "Cmmm", "property": "optical response and colour of a metal", "method": {"name": "r²SCAN", "program": "dft", "known_error": "In our tests on 21 metals, its reflectance near 633 nm missed the measured one by 4 percentage points in the median, but by 19 to 28 in copper, TiN and AuAl₂, and in an earlier test by 38 in VN."}, "notes": ["The spectrum is that of independent particles, without local fields or spin–orbit coupling. The free electrons' damping isn't calculated, but taken as 0.1 eV. The transitions between bands are smeared by 0.1 eV, and their lifetimes, which would smooth peaks and dips, are left out.", "A reflectance is a flat surface's at normal incidence, and the colour is that of its mirror reflection in daylight. They and ε are means over polarisations. The film is free-standing and has that mean ε, and the sunlight is AM1.5G. The sphere is far smaller than the wavelength, and a value for a range is a mean over photon energy.", "The lowest plasmon is taken as the first energy at which ε₁ rises through zero with an ε₂ under 2, or under 5 if that zero is sharp. The strongest peak of energy loss can lie far higher. Over 8 eV ε₁ often grazes zero, so the plasmon can be many eV wide, and another zero could have counted. Its energy hasn't been tested against measurement."], "structure": {"cell": {"a": 4.491, "b": 13.456, "c": 3.172}, "sites": [["Ta", "2a", 0, 0, 0], ["Mo", "2c", 0.5, 0, 0.5], ["Mo", "4i", 0, 0.333, 0], ["Mo", "4j", 0, 0.1694, 0.5]], "relaxed_in": "r²SCAN", "starting_structure": "a calculated one from the Alexandria database"}, "values": {"unscreened_plasma_energy_of_free_electrons_eV": 7.48, "least_unscreened_plasma_energy_over_polarisations_eV": 7.37, "polarisation_of_plasmon_and_onset": "none, as they are those of the mean ε", "lowest_plasmon_eV": 11.04, "interband_onset_eV": null, "reflectance_percent": {"450 nm": 59, "550 nm": 58, "633 nm": 58, "650 nm": 59}, "permittivity_at_633_nm": {"ε1": 0.37, "ε2": 27}, "interband_ε2": {"0.5 eV": 40, "0.75 eV": 22, "1 eV": 27, "1.25 eV": 33, "1.5 eV": 33, "2 eV": 27, "3 eV": 22, "5 eV": 20}, "colour_CIELAB": {"L*": 81, "a*": 0, "b*": -1, "C*": 1}, "sunlight_absorbed_by_an_opaque_piece_percent": 34, "daylight_through_a_10_nm_film_percent": 15, "width_of_hyperbolic_range_eV": 0.0, "absorption_of_a_small_sphere_in_water_um2_per_um3": {"400 to 700 nm": 9.8, "700 to 1350 nm": 4.1}, "mean_interband_ε2_from_800_to_2500_nm": 29}, "ground_state": {"method": "r²SCAN", "program": "dft", "energy_above_hull_meV_per_atom": 6, "magnetic_order": "none"}, "notes_on_the_results": {"notes": ["The free electrons' plasma energy is 7.48 eV (7.5 along a, 7.4 along b and 7.6 along c). The mean ε₁ first rises through zero at 1.94 eV, but with an ε₂ of 27 that is too damped to count as a plasmon. The lowest zero that is sharp, or has little loss, is the plasmon at 11.04 eV.", "Up to 8 eV, the mean ε₂ of the transitions between bands has a local peak of 34 at 1.4 eV. It is already over 1 at 0.3 eV, the lowest energy that is looked at, so no onset is given. A clear window, in which it stays under 1 just above the plasmon, is looked for only where the plasmon lies under 5 eV.", "At 633 nm, by axis, ε is 0.02 + 27i along a, 1.9 + 28i along b and −0.84 + 27i along c.", "The absorption of a small sphere of it in water has no strong, clear peak between 0.5 and 5 eV, but rises to 24 μm² per μm³ by 5 eV. The sphere's plasmon needs ε₁ near −3.5 and a small ε₂.", "From 3.62 eV to 4.22 eV, ε₁ is negative for one polarisation and positive for another, and that is the widest of several such stretches. But to count as hyperbolic it has to be larger in size than ε₂ in both, and no such range is 0.05 eV wide. Within that stretch it comes nearest at 3.76 eV, where ε is 0.37 + 21i along a, 0.81 + 20i along b and −0.88 + 21i along c."]}, "run_times": {"this_property": ["r²SCAN single point with independent-particle optics (6 atoms, 640 k-points, 160-point k-mesh for the optics, 104 bands, k·p interpolation between the k-points): 2.2 min on 4 vCPUs (Intel Xeon)."]}}